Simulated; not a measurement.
{"formula": "TlSrCl3", "space_group": "Cmcm", "property": "electric field gradients and quadrupole couplings", "method": {"name": "r²SCAN+rVV10", "program": "dft", "known_error": "In our tests on 74 crystals, 83 quadrupole couplings of various elements lay typically 10% from the measured ones, and within 25% four times in five, though small ones can be far off."}, "notes": ["The gradients are for atoms at rest. Vzz is the tensor's principal value of largest size. A coupling is the size of eQVzz/h, for the isotope's tabulated quadrupole moment Q (Stone, IAEA, INDC(NDS)-0833, 2021). A site's number counts its element's sites in the structure's order.", "Spin–orbit coupling is left out, which can move the gradients at and beside Tl. In our tests it moved some heavy elements' by next to nothing, and Bi's in Bi₂Se₃ by over half.", "We haven't compared a gradient at Tl with measurement, so the known error doesn't cover it.", "The remaining notes are on the crystal's structure and ground state.", "Without spin–orbit coupling, the gap in r²SCAN+rVV10 of a halide of Tl or Pb is typically about 10% too narrow.", "With spin–orbit coupling a gap in r²SCAN+rVV10 is usually too narrow, so it needn't be nearer the real one than the gap without."], "values": {"sites": {"Tl": {"Vzz_1e21_V_per_m2": 3.16, "asymmetry": 0.43}, "Sr": {"Vzz_1e21_V_per_m2": 2.37, "asymmetry": 0.16, "isotope": "87Sr", "quadrupole_coupling_size_MHz": 17.5, "highest_NQR_line_MHz": 2.91}, "Cl1": {"Vzz_1e21_V_per_m2": -1.05, "asymmetry": 0.57, "Vzz_axis": "along a", "isotope": "35Cl", "quadrupole_coupling_size_MHz": 2.08, "highest_NQR_line_MHz": 1.09}, "Cl2": {"Vzz_1e21_V_per_m2": -2.0, "asymmetry": 0.22, "Vzz_axis": "at 71° to its shortest bond (to Sr)", "isotope": "35Cl", "quadrupole_coupling_size_MHz": 3.95, "highest_NQR_line_MHz": 1.99}}}, "structure": {"cell": {"a": 4.273, "b": 13.341, "c": 10.609}, "sites": [["Tl", "4c", 0, 0.2522, 0.25], ["Sr", "4a", 0, 0, 0], ["Cl", "4c", 0, 0.9229, 0.25], ["Cl", "8f", 0, 0.3605, 0.5525]], "relaxed_in": "r²SCAN+rVV10", "starting_structure": "a calculated one, made by putting other elements into a structure from the Materials Project or the Crystallography Open Database and relaxing it with the learned potential PET-OMat"}, "ground_state": {"method": "r²SCAN+rVV10", "program": "dft", "energy_above_hull_meV_per_atom": 44, "magnetic_order": "none"}, "notes_on_the_results": {"notes": ["By Löwdin's projections, Cl1's p orbital along the axis of Vzz holds 1.83 electrons, and the two across it 1.82 each on average; Cl2's p orbital along the axis of Vzz holds 1.86 electrons, and the two across it 1.81 each on average. These counts move charge from anions to cations, so they compare only between sites with like neighbours, and to about 0.03 electron. In our tests an imbalance of under 0.2 electron followed the gradient poorly."]}, "run_times": {"this_property": ["r²SCAN+rVV10 single point with electric field gradients (10 atoms, 144 k-points): 22 s on 4 vCPUs (Intel Xeon).", "r²SCAN+rVV10 single point (10 atoms, 144 k-points): 31 s on 4 vCPUs (Intel Xeon).", "Together these used 3.5 vCPU-minutes."]}}